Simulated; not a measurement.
{"series": "A free film of polar orthorhombic (Pca2₁) HfO2 with (011) faces, 8 layers of cations thick, at its crystal's own lattice, with n × (O added as a peroxide) on each face of the cell", "what_changes": "the number n", "about": "These values are gathered from the members' own records, and the series may have further members that aren't given here. A pair of members is compared in the methods that have both. The methods disagree on it if two put it in opposite orders, each by more than any stated margin, and it's otherwise too close to tell if one is within that margin. Signs are counted likewise. A percentage is null where the mean size is within the margin. Agreement between methods doesn't show that they're right.", "quantities": [{"quantity": "the film's energy over the compound's usual crystal, against free O2 at 0 K, in meV per cation", "methods_and_checks": ["Single points, in VASP unless another code is named, on r²SCAN+rVV10 structures that the learned potential PET-MAD searched, at 0 K with static nuclei. One-shot HSE06 is HSE06's energy and levels on r²SCAN+rVV10's orbitals, without self-consistency. It hasn't been checked against measurements. A search with twice the effort, from another seed, found a lower form, by over 0.02 J/m², in 3 of 34 films with an ending or moved ions that keep their phase. The largest gain was 0.09 J/m², or 8% of their mean surface energy. The records give the forms so found, but a film with no such start may have missed as much."], "members": [{"member": "n = 1", "note": "A film that we count as having left this phase is 0.34 J/m² lower in r²SCAN+rVV10. Its faces have over 11 μC/cm² of uncancelled charge. Any faces with which it leaves its phase are passed over, so its faces needn't be those that it has at other thicknesses. The bare film that its change counts from is only metastable, 0.36 J/m² over one that has left the phase, in r²SCAN+rVV10.", "r²SCAN+rVV10": 668.6, "r²SCAN": 622.2, "PBEsol": 566.4, "LDA": 583.0, "one-shot HSE06": 605.9, "HSE06": 603.8}, {"member": "n = 3", "note": "Its faces have over 11 μC/cm² of uncancelled charge. The bare film that its change counts from is only metastable, 0.36 J/m² over one that has left the phase, in r²SCAN+rVV10.", "r²SCAN+rVV10": 808.0, "r²SCAN": 786.7, "PBEsol": 695.6, "LDA": 637.2, "one-shot HSE06": 798.0}], "agreement": {"margin": 3.0, "all methods": {"on_each_member's_sign": {"agree": 2, "disagree": 0}, "on_each_pair's_order": {"agree": 1, "disagree": 0}}, "r²SCAN against r²SCAN+rVV10": {"on_each_member's_sign": {"agree": 2, "disagree": 0}, "on_each_pair's_order": {"agree": 1, "disagree": 0}, "mean_difference": -33.8, "mean_absolute_difference_as_percent_of_the_mean_size": 4.6, "mean_absolute_difference_in_changes_between_members_as_percent_of_their_mean_size": 18.0}, "PBEsol against r²SCAN+rVV10": {"on_each_member's_sign": {"agree": 2, "disagree": 0}, "on_each_pair's_order": {"agree": 1, "disagree": 0}, "mean_difference": -107.0, "mean_absolute_difference_as_percent_of_the_mean_size": 14.5, "mean_absolute_difference_in_changes_between_members_as_percent_of_their_mean_size": 7.3}, "LDA against r²SCAN+rVV10": {"on_each_member's_sign": {"agree": 2, "disagree": 0}, "on_each_pair's_order": {"agree": 1, "disagree": 0}, "mean_difference": -128.0, "mean_absolute_difference_as_percent_of_the_mean_size": 17.4, "mean_absolute_difference_in_changes_between_members_as_percent_of_their_mean_size": 61.1}, "one-shot HSE06 against r²SCAN+rVV10": {"on_each_member's_sign": {"agree": 2, "disagree": 0}, "on_each_pair's_order": {"agree": 1, "disagree": 0}, "mean_difference": -36.4, "mean_absolute_difference_as_percent_of_the_mean_size": 4.9, "mean_absolute_difference_in_changes_between_members_as_percent_of_their_mean_size": 37.8}}}, {"quantity": "the film's gap, in eV", "methods_and_checks": ["Single points, in VASP unless another code is named, on r²SCAN+rVV10 structures that the learned potential PET-MAD searched, at 0 K with static nuclei. One-shot HSE06 is HSE06's energy and levels on r²SCAN+rVV10's orbitals, without self-consistency. The crystals' ionisation energies in HSE06, one-shot or self-consistent, against 9 from photoemission on oxides and GaN: 7% off on average (our mark is 10%), and 3 are too large in size; the changes between them are 71% off (mark 50%), and 24 of 27 go the right way. This missed our marks. A search with twice the effort, from another seed, found a lower form, by over 0.02 J/m², in 3 of 34 films with an ending or moved ions that keep their phase. The largest gain was 0.09 J/m², or 8% of their mean surface energy. The records give the forms so found, but a film with no such start may have missed as much. One-shot gaps are wider than self-consistent ones by 10% in TiO2, 32% in CeO2, and within 5% of them in our other compounds that had both."], "members": [{"member": "n = 1", "note": "A film that we count as having left this phase is 0.34 J/m² lower in r²SCAN+rVV10. Its faces have over 11 μC/cm² of uncancelled charge. Any faces with which it leaves its phase are passed over, so its faces needn't be those that it has at other thicknesses. The bare film that its change counts from is only metastable, 0.36 J/m² over one that has left the phase, in r²SCAN+rVV10.", "r²SCAN+rVV10": 3.25, "one-shot HSE06": 4.54, "HSE06": 4.32}, {"member": "n = 3", "note": "Its faces have over 11 μC/cm² of uncancelled charge. The bare film that its change counts from is only metastable, 0.36 J/m² over one that has left the phase, in r²SCAN+rVV10.", "r²SCAN+rVV10": 2.53, "one-shot HSE06": 4.01}], "agreement": {"margin": 0.05, "all methods": {"on_each_member's_sign": {"agree": 2, "disagree": 0}, "on_each_pair's_order": {"agree": 1, "disagree": 0}}, "one-shot HSE06 against r²SCAN+rVV10": {"on_each_member's_sign": {"agree": 2, "disagree": 0}, "on_each_pair's_order": {"agree": 1, "disagree": 0}, "mean_difference": 1.39, "mean_absolute_difference_as_percent_of_the_mean_size": 47.9, "mean_absolute_difference_in_changes_between_members_as_percent_of_their_mean_size": 26.4}}}, {"quantity": "the energy of the change from the bare film, against free O2 at 0 K, in eV for each (O added as a peroxide)", "methods_and_checks": ["Single points, in VASP unless another code is named, on r²SCAN+rVV10 structures that the learned potential PET-MAD searched, at 0 K with static nuclei. One-shot HSE06 is HSE06's energy and levels on r²SCAN+rVV10's orbitals, without self-consistency. It hasn't been checked against measurements. A search with twice the effort, from another seed, found a lower form, by over 0.02 J/m², in 3 of 34 films with an ending or moved ions that keep their phase. The largest gain was 0.09 J/m², or 8% of their mean surface energy. The records give the forms so found, but a film with no such start may have missed as much."], "members": [{"member": "n = 1", "note": "A film that we count as having left this phase is 0.34 J/m² lower in r²SCAN+rVV10. Its faces have over 11 μC/cm² of uncancelled charge. Any faces with which it leaves its phase are passed over, so its faces needn't be those that it has at other thicknesses. The bare film that its change counts from is only metastable, 0.36 J/m² over one that has left the phase, in r²SCAN+rVV10.", "r²SCAN+rVV10": -0.007, "r²SCAN": 0.108, "PBEsol": -0.012, "LDA": -0.313, "one-shot HSE06": 0.261, "HSE06": 0.256}, {"member": "n = 3", "note": "Its faces have over 11 μC/cm² of uncancelled charge. The bare film that its change counts from is only metastable, 0.36 J/m² over one that has left the phase, in r²SCAN+rVV10.", "r²SCAN+rVV10": 0.369, "r²SCAN": 0.475, "PBEsol": 0.34, "LDA": 0.04, "one-shot HSE06": 0.599}], "agreement": {"margin": 0.03, "all methods": {"on_each_member's_sign": {"agree": 1, "disagree": 1}, "on_each_pair's_order": {"agree": 1, "disagree": 0}}, "r²SCAN against r²SCAN+rVV10": {"on_each_member's_sign": {"agree": 1, "disagree": 0, "too_close_to_tell": 1}, "on_each_pair's_order": {"agree": 1, "disagree": 0}, "mean_difference": 0.11, "mean_absolute_difference_as_percent_of_the_mean_size": 58.8, "mean_absolute_difference_in_changes_between_members_as_percent_of_their_mean_size": 2.4}, "PBEsol against r²SCAN+rVV10": {"on_each_member's_sign": {"agree": 1, "disagree": 0, "too_close_to_tell": 1}, "on_each_pair's_order": {"agree": 1, "disagree": 0}, "mean_difference": -0.017, "mean_absolute_difference_as_percent_of_the_mean_size": 9.0, "mean_absolute_difference_in_changes_between_members_as_percent_of_their_mean_size": 6.4}, "LDA against r²SCAN+rVV10": {"on_each_member's_sign": {"agree": 1, "disagree": 0, "too_close_to_tell": 1}, "on_each_pair's_order": {"agree": 1, "disagree": 0}, "mean_difference": -0.318, "mean_absolute_difference_as_percent_of_the_mean_size": 168.9, "mean_absolute_difference_in_changes_between_members_as_percent_of_their_mean_size": 6.1}, "one-shot HSE06 against r²SCAN+rVV10": {"on_each_member's_sign": {"agree": 1, "disagree": 0, "too_close_to_tell": 1}, "on_each_pair's_order": {"agree": 1, "disagree": 0}, "mean_difference": 0.249, "mean_absolute_difference_as_percent_of_the_mean_size": 132.4, "mean_absolute_difference_in_changes_between_members_as_percent_of_their_mean_size": 10.1}}}, {"quantity": "the vacuum's level beside the polarisation's negative face, over that beside its positive one, in eV", "methods_and_checks": ["Single points, in VASP unless another code is named, on r²SCAN+rVV10 structures that the learned potential PET-MAD searched, at 0 K with static nuclei. One-shot HSE06 is HSE06's energy and levels on r²SCAN+rVV10's orbitals, without self-consistency. It hasn't been checked against measurements. A search with twice the effort, from another seed, found a lower form, by over 0.02 J/m², in 3 of 34 films with an ending or moved ions that keep their phase. The largest gain was 0.09 J/m², or 8% of their mean surface energy. The records give the forms so found, but a film with no such start may have missed as much."], "members": [{"member": "n = 1", "note": "A film that we count as having left this phase is 0.34 J/m² lower in r²SCAN+rVV10. Its faces have over 11 μC/cm² of uncancelled charge. Any faces with which it leaves its phase are passed over, so its faces needn't be those that it has at other thicknesses. The bare film that its change counts from is only metastable, 0.36 J/m² over one that has left the phase, in r²SCAN+rVV10.", "r²SCAN+rVV10": 1.19, "r²SCAN": 1.19, "PBEsol": 1.07, "LDA": 1.07}, {"member": "n = 3", "note": "Its faces have over 11 μC/cm² of uncancelled charge. The bare film that its change counts from is only metastable, 0.36 J/m² over one that has left the phase, in r²SCAN+rVV10.", "r²SCAN+rVV10": 1.43, "r²SCAN": 1.43, "PBEsol": 1.3, "LDA": 1.29}], "agreement": {"margin": 0.05, "all methods": {"on_each_member's_sign": {"agree": 2, "disagree": 0}, "on_each_pair's_order": {"agree": 1, "disagree": 0}}, "r²SCAN against r²SCAN+rVV10": {"on_each_member's_sign": {"agree": 2, "disagree": 0}, "on_each_pair's_order": {"agree": 1, "disagree": 0}, "mean_difference": 0.0, "mean_absolute_difference_as_percent_of_the_mean_size": 0.0, "mean_absolute_difference_in_changes_between_members_as_percent_of_their_mean_size": 0.0}, "PBEsol against r²SCAN+rVV10": {"on_each_member's_sign": {"agree": 2, "disagree": 0}, "on_each_pair's_order": {"agree": 1, "disagree": 0}, "mean_difference": -0.125, "mean_absolute_difference_as_percent_of_the_mean_size": 9.5, "mean_absolute_difference_in_changes_between_members_as_percent_of_their_mean_size": 4.2}, "LDA against r²SCAN+rVV10": {"on_each_member's_sign": {"agree": 2, "disagree": 0}, "on_each_pair's_order": {"agree": 1, "disagree": 0}, "mean_difference": -0.13, "mean_absolute_difference_as_percent_of_the_mean_size": 9.9, "mean_absolute_difference_in_changes_between_members_as_percent_of_their_mean_size": 8.3}}}, {"quantity": "the polar shift in the film's middle, as a percentage of the crystal's", "methods_and_checks": ["Single points, in VASP unless another code is named, on r²SCAN+rVV10 structures that the learned potential PET-MAD searched, at 0 K with static nuclei. One-shot HSE06 is HSE06's energy and levels on r²SCAN+rVV10's orbitals, without self-consistency. It hasn't been checked against measurements. A search with twice the effort, from another seed, found a lower form, by over 0.02 J/m², in 3 of 34 films with an ending or moved ions that keep their phase. The largest gain was 0.09 J/m², or 8% of their mean surface energy. The records give the forms so found, but a film with no such start may have missed as much."], "members": [{"member": "n = 1", "note": "A film that we count as having left this phase is 0.34 J/m² lower in r²SCAN+rVV10. Its faces have over 11 μC/cm² of uncancelled charge. Any faces with which it leaves its phase are passed over, so its faces needn't be those that it has at other thicknesses. The bare film that its change counts from is only metastable, 0.36 J/m² over one that has left the phase, in r²SCAN+rVV10.", "r²SCAN+rVV10": 62.0}, {"member": "n = 3", "note": "Its faces have over 11 μC/cm² of uncancelled charge. The bare film that its change counts from is only metastable, 0.36 J/m² over one that has left the phase, in r²SCAN+rVV10.", "r²SCAN+rVV10": 61.0}]}]}